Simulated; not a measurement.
{"material": "amorphous Si₇₅Ba₂₅ oxynitride with 53% N", "family": "silicate glasses and oxynitrides", "design": {"base": "Si", "second": "Ba", "second_percent": 25, "third": null, "third_percent": 0, "fourth": null, "fourth_percent": 0, "nitrogen": 53}, "nominal_atomic_percent": {"Ba": 10.49, "N": 30.76, "O": 27.28, "Si": 31.47}, "method": "The learned potential PET-MAD-S 1.6 cooled 6 melts of about 98 atoms (starting temperature 3900 to 4400 K) at 86 to 97 K/ps, with its pressure corrected to DFT's, to 45% of their starting temperature, and then to 300 K in a few ps. r²SCAN+rVV10 then relaxed each glass's atoms and volume at 0 K. Springs kept the hot anions from pairing. So fast a quench leaves more disorder than a real glass has, and the composition may really crystallise or unmix. VASP then calculated the cells in r²SCAN+rVV10 at one k-point, without spin. A cell counts as relaxed if no force is over 0.15 eV/Å. A learned potential proposes how the ions follow a strain or a field, and directions in which it slides are pinned. That can leave one cell's modulus a fifth too high. The moduli are Voigt's averages, an upper bound. Neighbours are counted within 1.32 times the cation's usual distance to its three nearest anions, and their means are over the cations. The mean bond length averages each kind of bond's median. The formation energy is from the elements' crystals and molecules, whose runs had their own cutoff and k-meshes, with no correction. The electrons' responses are plain r²SCAN's. The spectrum is of independent electrons on a finer mesh, with the empty bands raised by HSE06's shift. Tauc's line is fitted where α is 30,000 to 200,000 per cm, and no gap is given where it ends well below the cells' lowest transitions. The index is at 633 nm, from ε∞ in a finite field, with that spectrum's dispersion.", "check_against_measurements": {"summary": "Against measurements on dense films and bulk glasses of oxides and oxynitrides, this method's mean error, and its root-mean-square error in a change, were: density 1% low and 5% (45 cases); Young's modulus 18% low and 21% (29 cases); index 1% high and 3% (34 cases); dielectric constant κ 3% low and 37% (76 cases); Tauc gap 13% low and 23% (31 cases, and 1 with no value). Over amorphous materials of all sorts, they were 1% high and 2% for 50 bond lengths, and 1% high and 13% for 53 coordination numbers. No formation energy or thermal conductivity was compared.", "properties": {"density": {"bar": "met", "least_change_taken_as_resolved": "12%"}, "Young's modulus": {"bar": "missed, with an error in a change of 21% (23% among films), against a bar of 11% and 64% for predicting no change", "least_change_taken_as_resolved": "26%"}, "refractive index": {"bar": "missed, with an error in a change of 4.1% among films, against a bar of 3.5% and 19% for predicting no change", "least_change_taken_as_resolved": "7%"}, "dielectric constant κ": {"bar": "missed, with an error in a change of 37% (45% among films), against a bar of 15% and 90% for predicting no change", "least_change_taken_as_resolved": "57%"}, "Tauc gap": {"bar": "missed, with an error in a change of 23%, against a bar of 9% and 39% for predicting no change", "least_change_taken_as_resolved": "26%"}, "mean bond length": {"bar": "missed, with an error in a change of 2.7% among films, against a bar of 2% and 22% for predicting no change", "least_change_taken_as_resolved": "4%"}, "mean coordination number": {"bar": "missed, with an error in a change of 13% (15% among films), against a bar of 10% and 69% for predicting no change", "least_change_taken_as_resolved": "17%"}}}, "density_g_per_cm3": {"mean": 3.612, "standard_error": 0.055, "cells": 6}, "youngs_modulus_gpa": {"mean": 92.72, "standard_error": 4.338, "cells": 6}, "refractive_index": {"mean": 1.833, "standard_error": 0.011, "cells": 4}, "static_dielectric_constant": {"mean": 9.822, "standard_error": 0.503, "cells": 4}, "tauc_gap_ev": {"mean": 4.507, "standard_error": 0.112, "cells": 4}, "mean_coordination": {"mean": 4.742, "standard_error": 0.07, "cells": 6}, "mean_bond_length_angstrom": {"mean": 2.129, "standard_error": 0.016, "cells": 6}, "formation_energy_ev_per_atom": {"mean": -2.025, "standard_error": 0.01, "cells": 6}, "reuss_lower_bound_on_youngs_modulus_gpa": 81.921, "neighbours": {"Ba": {"N": {"number": 3.339, "median_distance_angstrom": 2.953}, "O": {"number": 3.661, "median_distance_angstrom": 2.781}}, "N": {"Ba": {"number": 1.137, "median_distance_angstrom": 2.953}, "Si": {"number": 2.549, "median_distance_angstrom": 1.724}}, "O": {"Ba": {"number": 1.41, "median_distance_angstrom": 2.781}, "Si": {"number": 1.727, "median_distance_angstrom": 1.658}}, "Si": {"N": {"number": 2.495, "median_distance_angstrom": 1.724}, "O": {"number": 1.495, "median_distance_angstrom": 1.658}}}, "spectrum": {"note": "Near and below the gap it includes the defect states that so fast a quench leaves.", "photon_energy_ev": [3.5, 4.0, 4.5, 5.0, 5.5, 6.0, 6.5, 7.0, 7.5], "epsilon_2": [0.013, 0.036, 0.058, 0.159, 0.401, 0.764, 1.288, 1.737, 2.165]}, "notes_on_the_results": {"remarks": ["HSE06's highest filled and lowest empty levels at Γ, which may be a defect's, lie 3.79, 4.02, 3.36, 2.90 eV apart in the cells. It puts the six levels on each side of the gap 0.90 eV further apart, on average, than r²SCAN does.", "Tauc's line is fitted to the cells' mean r²SCAN spectrum of independent electrons, raised by that much, where α is 30,000 to 200,000 cm⁻¹. α first reaches 10,000 cm⁻¹ at 4.70 eV and 100,000 cm⁻¹ at 5.95 eV.", "The cells' own indices are 1.844, 1.803, 1.834, 1.851, and those cells' mean density is 3.664 g/cm³."]}, "run_times": ["melt and quench on the learned potential PET-MAD-S 1.6 (with VASP's single points, to correct its pressure), 6 runs (97 to 102 atoms): 7,676 to 8,252 s each on 4 vCPUs (AMD EPYC).", "r²SCAN+rVV10 relaxation in VASP, 6 runs (97 to 102 atoms): 496 to 1,574 s each on 16 vCPUs (AMD EPYC, Intel Xeon).", "r²SCAN response to a field in VASP, 4 runs (98 to 102 atoms): 868 to 1,337 s each on 16 vCPUs (AMD EPYC, Intel Xeon).", "r²SCAN+rVV10 force constants in VASP, 4 runs (98 to 102 atoms): 473 to 719 s each on 16 vCPUs (AMD EPYC, Intel Xeon).", "r²SCAN+rVV10 elastic constants in VASP, 6 runs (97 to 102 atoms): 688 to 1,745 s each on 16 vCPUs (AMD EPYC, Intel Xeon).", "HSE06 levels in VASP, 4 runs (98 to 102 atoms): 181 to 279 s each on 16 vCPUs (AMD EPYC, Intel Xeon).", "r²SCAN optical spectrum in VASP, 4 runs (98 to 102 atoms): 678 to 1,194 s each on 16 vCPUs (AMD EPYC, Intel Xeon)."]}